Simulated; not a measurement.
{"material": "amorphous Hf₀.₇Sr₀.₃O₁.₇ on 4H-SiC", "family": "amorphous insulators on GaN and silicon carbide", "design": {"channel": "4H-SiC", "host": "Hf", "guest": "Sr", "share": 0.3, "nitrogen": 0}, "what": "one periodic stack of amorphous Hf₀.₇Sr₀.₃O₁.₇ and 4H-SiC(0001), with two interfaces", "formula": "Hf24Sr10C120H24O70Si120", "method": "Quenched from the melt with the learned potential PET-MAD, and partly relaxed in r²SCAN with the channel's inner planes held. The barriers use this stack's line-up, HSE06 edges for the channel, and dielectric-dependent PBE0 edges for the vibrating glass. The channel is two mirrored halves, whose backs are capped with hydrogen and face each other across a gap.", "check_against_measurements": {"summary": "Barriers for holes were compared with 18 photoemission values from three groups, mostly of simple oxides on GaN. A change of insulator within one group's values was 0.63 eV off, against 1.03 eV for predicting no change, but among the metal oxides alone it was hardly better than predicting no change. Barriers for electrons failed the same check (1.6 eV off, no better than no change), and oxynitrides, the interface's own dipole and the other properties are unchecked.", "properties": {"barrier for holes": {"bar": "missed, with an error in a change of 0.63 eV, where 0.5 was allowed and predicting no change gives 1.03", "least_change_taken_as_resolved": "0.65 eV"}}, "failed": {"barrier for electrons": "an error in a change of 1.63 eV, against a bar of 0.50 and 1.60 for predicting no change"}}, "known_limit": "Against 12 measured cases on GaN and SiC, ten of this method's conduction edges were within about 0.8 eV, as often high as low. MgO's was about 3 eV too low, and that of an oxide of Al and Ti 1.5 eV too high. So a change in the barrier for electrons between insulators was no better than predicting none.", "caveats": ["By our own rule, a cell is partly crystallised if its cations' strongest Bragg peak is over half a perfect crystal's. Glassy ones have 0.15 to 0.4 of it, and some lie between.", "The hybrid's gaps of these glasses can miss those of real films by about 2 eV either way. Silica's is 9.9 eV against a measured 8.9 (Afanas'ev and Stesmans, 2000), and MgO's barriers on GaN are 2.3 eV for holes and 0.1 for electrons, against a measured 1.2 and 2.8 (Supardan and colleagues, 2019)."], "against_photoemission": "This very pair wasn't compared. In the check's HfO₂ on 4H-SiC, the insulator's conduction edge over the channel's valence edge is 0.23 eV above one group's measured value, and the barrier for holes is 0.57 eV above one group's measured value. This design may miss by another amount.", "quench_ps": 13.8, "partly_crystallised": false, "strongest_bragg_peak_of_the_cations": 0.253, "barriers_ev": {"electrons": 0.778, "holes": 2.153}, "r2scan_gap_at_one_k_point_ev": 1.925, "largest_force_left_ev_angstrom": 0.046, "structure_from_learned_potential": {"lattice_angstrom": [[9.228, 5.328, 0.0], [-9.228, 5.328, 0.0], [0.0, 0.0, 44.998]], "sites_fractional": [["Si", 0.001, 0.4958, 0.6076], ["Si", 0.1544, 0.8198, 0.6119], ["Si", 0.0049, 0.0015, 0.6112], ["Si", 0.1655, 0.3312, 0.6106], ["Si", 0.334, 0.6661, 0.6102], ["Si", 0.3332, 0.1657, 0.6101], ["Si", 0.4982, 0.4984, 0.6109], ["Si", 0.6655, 0.8315, 0.5999], ["Si", 0.5001, 0.0028, 0.6115], ["Si", 0.6763, 0.3462, 0.6096], ["Si", 0.8317, 0.6709, 0.6084], ["Si", 0.8333, 0.169, 0.6089], ["C", 0.1674, 0.6644, 0.5952], ["C", 0.3283, 0.9936, 0.5976], ["C", 0.1672, 0.1667, 0.5956], ["C", 0.3317, 0.4985, 0.5959], ["C", 0.5, 0.836, 0.5952], ["C", 0.5014, 0.3331, 0.5959], ["C", 0.6641, 0.6643, 0.594], ["C", 0.8354, 0.0002, 0.5961], ["C", 0.6664, 0.1698, 0.5961], ["C", 0.8393, 0.5076, 0.5939], ["C", 0.9994, 0.8354, 0.5955], ["C", 0.0005, 0.3301, 0.5944], ["Si", 0.1666, 0.6664, 0.5534], ["Si", 0.332, 0.9986, 0.5544], ["Si", 0.1672, 0.1668, 0.5536], ["Si", 0.3322, 0.4989, 0.5539], ["Si", 0.4989, 0.8338, 0.5525], ["Si", 0.4997, 0.3328, 0.5538], ["Si", 0.6659, 0.665, 0.552], ["Si", 0.8349, 0.0009, 0.5526], ["Si", 0.6661, 0.1677, 0.5538], ["Si", 0.8346, 0.5014, 0.5527], ["Si", 0.001, 0.8341, 0.5535], ["Si", 0.0005, 0.3332, 0.5529], ["C", 0.1667, 0.5, 0.5392], ["C", 0.3333, 0.8333, 0.5392], ["C", 0.1667, 1.0, 0.5392], ["C", 0.3333, 0.3333, 0.5392], ["C", 0.5, 0.6667, 0.5392], ["C", 0.5, 0.1667, 0.5392], ["C", 0.6667, 0.5, 0.5392], ["C", 0.8333, 0.8333, 0.5392], ["C", 0.6667, 1.0, 0.5392], ["C", 0.8333, 0.3333, 0.5392], ["C", 0.0, 0.6667, 0.5392], ["C", 0.0, 0.1667, 0.5392], ["Si", 0.1667, 0.5, 0.4971], ["Si", 0.3333, 0.8333, 0.4971], ["Si", 0.1667, 1.0, 0.4971], ["Si", 0.3333, 0.3333, 0.4971], ["Si", 0.5, 0.6667, 0.4971], ["Si", 0.5, 0.1667, 0.4971], ["Si", 0.6667, 0.5, 0.4971], ["Si", 0.8333, 0.8333, 0.4971], ["Si", 0.6667, 1.0, 0.4971], ["Si", 0.8333, 0.3333, 0.4971], ["Si", 0.0, 0.6667, 0.4971], ["Si", 0.0, 0.1667, 0.4971], ["C", 0.1667, 0.6667, 0.4831], ["C", 0.3333, 0.0, 0.4831], ["C", 0.1667, 0.1667, 0.4831], ["C", 0.3333, 0.5, 0.4831], ["C", 0.5, 0.8333, 0.4831], ["C", 0.5, 0.3333, 0.4831], ["C", 0.6667, 0.6667, 0.4831], ["C", 0.8333, 0.0, 0.4831], ["C", 0.6667, 0.1667, 0.4831], ["C", 0.8333, 0.5, 0.4831], ["C", 0.0, 0.8333, 0.4831], ["C", 0.0, 0.3333, 0.4831], ["Si", 0.1667, 0.6667, 0.4411], ["Si", 0.3333, 0.0, 0.4411], ["Si", 0.1667, 0.1667, 0.4411], ["Si", 0.3333, 0.5, 0.4411], ["Si", 0.5, 0.8333, 0.4411], ["Si", 0.5, 0.3333, 0.4411], ["Si", 0.6667, 0.6667, 0.4411], ["Si", 0.8333, 0.0, 0.4411], ["Si", 0.6667, 0.1667, 0.4411], ["Si", 0.8333, 0.5, 0.4411], ["Si", 0.0, 0.8333, 0.4411], ["Si", 0.0, 0.3333, 0.4411], ["C", 1.0, 0.5, 0.4273], ["C", 0.1667, 0.8333, 0.4273], ["C", 0.0, 0.0, 0.4273], ["C", 0.1667, 0.3333, 0.4273], ["C", 0.3333, 0.6667, 0.4273], ["C", 0.3333, 0.1667, 0.4273], ["C", 0.5, 0.5, 0.4273], ["C", 0.6667, 0.8333, 0.4273], ["C", 0.5, 1.0, 0.4273], ["C", 0.6667, 0.3333, 0.4273], ["C", 0.8333, 0.6667, 0.4273], ["C", 0.8333, 0.1667, 0.4273], ["Si", 1.0, 0.5, 0.3852], ["Si", 0.1667, 0.8333, 0.3852], ["Si", 0.0, 0.0, 0.3852], ["Si", 0.1667, 0.3333, 0.3852], ["Si", 0.3333, 0.6667, 0.3852], ["Si", 0.3333, 0.1667, 0.3852], ["Si", 0.5, 0.5, 0.3852], ["Si", 0.6667, 0.8333, 0.3852], ["Si", 0.5, 1.0, 0.3852], ["Si", 0.6667, 0.3333, 0.3852], ["Si", 0.8333, 0.6667, 0.3852], ["Si", 0.8333, 0.1667, 0.3852], ["C", 0.1667, 0.6667, 0.3712], ["C", 0.3333, 0.0, 0.3712], ["C", 0.1667, 0.1667, 0.3712], ["C", 0.3333, 0.5, 0.3712], ["C", 0.5, 0.8333, 0.3712], ["C", 0.5, 0.3333, 0.3712], ["C", 0.6667, 0.6667, 0.3712], ["C", 0.8333, 0.0, 0.3712], ["C", 0.6667, 0.1667, 0.3712], ["C", 0.8333, 0.5, 0.3712], ["C", 0.0, 0.8333, 0.3712], ["C", 0.0, 0.3333, 0.3712], ["H", 0.1667, 0.6667, 0.3474], ["H", 0.3333, 0.0, 0.3474], ["H", 0.1667, 0.1667, 0.3474], ["H", 0.3333, 0.5, 0.3474], ["H", 0.5, 0.8333, 0.3474], ["H", 0.5, 0.3333, 0.3474], ["H", 0.6667, 0.6667, 0.3474], ["H", 0.8333, 0.0, 0.3474], ["H", 0.6667, 0.1667, 0.3474], ["H", 0.8333, 0.5, 0.3474], ["H", 0.0, 0.8333, 0.3474], ["H", 0.0, 0.3333, 0.3474], ["Si", 0.0065, 0.51, 0.9981], ["Si", 0.1663, 0.8357, 0.0018], ["Si", 0.0021, 0.0041, 0.9995], ["Si", 0.162, 0.3357, 0.9968], ["Si", 0.3366, 0.6726, 0.0006], ["Si", 0.3317, 0.1688, 0.9987], ["Si", 0.495, 0.4975, 1.0], ["Si", 0.669, 0.8325, 0.0028], ["Si", 0.4994, 0.0052, 0.0029], ["Si", 0.6633, 0.3325, 0.9989], ["Si", 0.8301, 0.6664, 0.0008], ["Si", 0.8248, 0.1611, 0.9983], ["C", 0.1691, 0.6705, 0.0148], ["C", 0.3311, 0.0028, 0.0146], ["C", 0.1666, 0.1706, 0.0128], ["C", 0.3305, 0.5013, 0.0131], ["C", 0.5033, 0.8377, 0.0148], ["C", 0.4982, 0.3335, 0.0137], ["C", 0.6638, 0.6636, 0.0147], ["C", 0.8351, 0.0016, 0.014], ["C", 0.6667, 0.17, 0.0148], ["C", 0.8335, 0.5008, 0.0122], ["C", 0.9976, 0.8341, 0.014], ["C", 0.9946, 0.3342, 0.0114], ["Si", 0.1668, 0.6667, 0.0563], ["Si", 0.3328, 0.0009, 0.0564], ["Si", 0.1668, 0.1679, 0.0552], ["Si", 0.3323, 0.4995, 0.0554], ["Si", 0.5004, 0.8339, 0.0566], ["Si", 0.4994, 0.3331, 0.0557], ["Si", 0.666, 0.6656, 0.0565], ["Si", 0.8343, 0.0011, 0.056], ["Si", 0.6674, 0.1679, 0.0562], ["Si", 0.8335, 0.4997, 0.0553], ["Si", 0.9994, 0.8335, 0.0561], ["Si", 0.9988, 0.3334, 0.0546], ["C", 0.1667, 0.5, 0.0698], ["C", 0.3333, 0.8333, 0.0698], ["C", 0.1667, 1.0, 0.0698], ["C", 0.3333, 0.3333, 0.0698], ["C", 0.5, 0.6667, 0.0698], ["C", 0.5, 0.1667, 0.0698], ["C", 0.6667, 0.5, 0.0698], ["C", 0.8333, 0.8333, 0.0698], ["C", 0.6667, 1.0, 0.0698], ["C", 0.8333, 0.3333, 0.0698], ["C", 0.0, 0.6667, 0.0698], ["C", 0.0, 0.1667, 0.0698], ["Si", 0.1667, 0.5, 0.1119], ["Si", 0.3333, 0.8333, 0.1119], ["Si", 0.1667, 1.0, 0.1119], ["Si", 0.3333, 0.3333, 0.1119], ["Si", 0.5, 0.6667, 0.1119], ["Si", 0.5, 0.1667, 0.1119], ["Si", 0.6667, 0.5, 0.1119], ["Si", 0.8333, 0.8333, 0.1119], ["Si", 0.6667, 1.0, 0.1119], ["Si", 0.8333, 0.3333, 0.1119], ["Si", 0.0, 0.6667, 0.1119], ["Si", 0.0, 0.1667, 0.1119], ["C", 0.1667, 0.6667, 0.1259], ["C", 0.3333, 0.0, 0.1259], ["C", 0.1667, 0.1667, 0.1259], ["C", 0.3333, 0.5, 0.1259], ["C", 0.5, 0.8333, 0.1259], ["C", 0.5, 0.3333, 0.1259], ["C", 0.6667, 0.6667, 0.1259], ["C", 0.8333, 0.0, 0.1259], ["C", 0.6667, 0.1667, 0.1259], ["C", 0.8333, 0.5, 0.1259], ["C", 0.0, 0.8333, 0.1259], ["C", 0.0, 0.3333, 0.1259], ["Si", 0.1667, 0.6667, 0.1679], ["Si", 0.3333, 0.0, 0.1679], ["Si", 0.1667, 0.1667, 0.1679], ["Si", 0.3333, 0.5, 0.1679], ["Si", 0.5, 0.8333, 0.1679], ["Si", 0.5, 0.3333, 0.1679], ["Si", 0.6667, 0.6667, 0.1679], ["Si", 0.8333, 0.0, 0.1679], ["Si", 0.6667, 0.1667, 0.1679], ["Si", 0.8333, 0.5, 0.1679], ["Si", 0.0, 0.8333, 0.1679], ["Si", 0.0, 0.3333, 0.1679], ["C", 1.0, 0.5, 0.1817], ["C", 0.1667, 0.8333, 0.1817], ["C", 0.0, 0.0, 0.1817], ["C", 0.1667, 0.3333, 0.1817], ["C", 0.3333, 0.6667, 0.1817], ["C", 0.3333, 0.1667, 0.1817], ["C", 0.5, 0.5, 0.1817], ["C", 0.6667, 0.8333, 0.1817], ["C", 0.5, 1.0, 0.1817], ["C", 0.6667, 0.3333, 0.1817], ["C", 0.8333, 0.6667, 0.1817], ["C", 0.8333, 0.1667, 0.1817], ["Si", 1.0, 0.5, 0.2238], ["Si", 0.1667, 0.8333, 0.2238], ["Si", 0.0, 0.0, 0.2238], ["Si", 0.1667, 0.3333, 0.2238], ["Si", 0.3333, 0.6667, 0.2238], ["Si", 0.3333, 0.1667, 0.2238], ["Si", 0.5, 0.5, 0.2238], ["Si", 0.6667, 0.8333, 0.2238], ["Si", 0.5, 1.0, 0.2238], ["Si", 0.6667, 0.3333, 0.2238], ["Si", 0.8333, 0.6667, 0.2238], ["Si", 0.8333, 0.1667, 0.2238], ["C", 0.1667, 0.6667, 0.2378], ["C", 0.3333, 0.0, 0.2378], ["C", 0.1667, 0.1667, 0.2378], ["C", 0.3333, 0.5, 0.2378], ["C", 0.5, 0.8333, 0.2378], ["C", 0.5, 0.3333, 0.2378], ["C", 0.6667, 0.6667, 0.2378], ["C", 0.8333, 0.0, 0.2378], ["C", 0.6667, 0.1667, 0.2378], ["C", 0.8333, 0.5, 0.2378], ["C", 0.0, 0.8333, 0.2378], ["C", 0.0, 0.3333, 0.2378], ["H", 0.1667, 0.6667, 0.2616], ["H", 0.3333, 0.0, 0.2616], ["H", 0.1667, 0.1667, 0.2616], ["H", 0.3333, 0.5, 0.2616], ["H", 0.5, 0.8333, 0.2616], ["H", 0.5, 0.3333, 0.2616], ["H", 0.6667, 0.6667, 0.2616], ["H", 0.8333, 0.0, 0.2616], ["H", 0.6667, 0.1667, 0.2616], ["H", 0.8333, 0.5, 0.2616], ["H", 0.0, 0.8333, 0.2616], ["H", 0.0, 0.3333, 0.2616], ["O", 0.828, 0.4004, 0.6963], ["O", 0.3477, 0.6973, 0.9647], ["O", 0.1205, 0.36, 0.7956], ["Hf", 0.1723, 0.1458, 0.6767], ["O", 0.2966, 0.2042, 0.7582], ["O", 0.8386, 0.165, 0.6448], ["O", 0.4865, 0.0778, 0.7767], ["O", 0.0082, 0.9972, 0.9629], ["O", 0.6942, 0.5629, 0.7491], ["O", 0.8268, 0.8014, 0.9117], ["Sr", 0.2434, 0.3155, 0.9168], ["Hf", 0.9098, 0.5861, 0.6679], ["O", 0.491, 0.7588, 0.7071], ["O", 0.8389, 0.2186, 0.8287], ["Sr", 0.9456, 0.8702, 0.7413], ["O", 0.8958, 0.7634, 0.7941], ["Hf", 0.162, 0.7292, 0.7893], ["Hf", 0.4897, 0.7323, 0.7506], ["O", 0.3267, 0.1636, 0.6465], ["O", 0.1904, 0.8886, 0.817], ["O", 0.3867, 0.3088, 0.7015], ["O", 0.3848, 0.5129, 0.7424], ["Hf", 0.487, 0.8327, 0.8779], ["O", 0.2896, 0.7718, 0.8629], ["Sr", 0.5469, 0.2215, 0.678], ["Hf", 0.2128, 0.2384, 0.7973], ["O", 0.921, 0.6626, 0.7098], ["O", 0.1411, 0.5672, 0.9039], ["O", 0.6658, 0.2421, 0.9063], ["Hf", 0.2123, 0.7105, 0.9356], ["O", 0.0346, 0.5463, 0.962], ["O", 0.5212, 0.7336, 0.9171], ["Hf", 0.9399, 0.3832, 0.8014], ["O", 0.7122, 0.9995, 0.9023], ["O", 0.3398, 0.1679, 0.9623], ["Sr", 0.3409, 0.0305, 0.8621], ["O", 0.2009, 0.1383, 0.8344], ["O", 0.6701, 0.8222, 0.9659], ["Hf", 0.5679, 0.2587, 0.7999], ["O", 0.5879, 0.0063, 0.8536], ["Hf", 0.6128, 0.9436, 0.9402], ["O", 0.6588, 0.9424, 0.7555], ["Sr", 0.1198, 0.3937, 0.7413], ["O", 0.6263, 0.5416, 0.8983], ["Sr", 0.9148, 0.3452, 0.9265], ["O", 0.8648, 0.487, 0.8797], ["Hf", 0.0649, 0.6514, 0.8693], ["O", 0.8423, 0.2767, 0.7604], ["O", 0.8216, 0.6774, 0.6445], ["Sr", 0.29, 0.799, 0.6838], ["O", 0.0022, 0.2307, 0.8899], ["O", 0.0529, 0.5753, 0.8247], ["Hf", 0.633, 0.6501, 0.9354], ["O", 0.6503, 0.3191, 0.9626], ["O", 0.0149, 0.5516, 0.7645], ["Hf", 0.0267, 0.9282, 0.8224], ["O", 0.1593, 0.8546, 0.756], ["O", 0.1115, 0.7732, 0.6473], ["O", 0.5053, 0.0003, 0.6477], ["O", 0.458, 0.0157, 0.7167], ["Hf", 0.6951, 0.5953, 0.7967], ["Hf", 0.756, 0.7284, 0.8682], ["Hf", 0.4744, 0.389, 0.7406], ["O", 0.6901, 0.5564, 0.8412], ["O", 0.1047, 0.794, 0.9091], ["O", 0.594, 0.6998, 0.7862], ["O", 0.7105, 0.384, 0.6445], ["O", 0.1137, 0.5021, 0.6964], ["Hf", 0.3168, 0.0357, 0.7417], ["O", 0.7683, 0.1364, 0.7019], ["Hf", 0.8346, 0.1087, 0.8668], ["Hf", 0.6467, 0.3783, 0.8781], ["O", 0.1546, 0.3201, 0.6475], ["O", 0.179, 0.0116, 0.7074], ["Hf", 0.4947, 0.167, 0.9351], ["O", 0.9698, 0.7794, 0.8576], ["O", 0.0137, 0.0105, 0.6477], ["O", 0.1533, 0.3378, 0.9613], ["O", 0.5098, 0.5117, 0.6457], ["Hf", 0.831, 0.4824, 0.7376], ["Hf", 0.663, 0.1159, 0.7387], ["O", 0.9933, 0.4768, 0.644], ["O", 0.0588, 0.2158, 0.7006], ["Hf", 0.9875, 0.8328, 0.9392], ["Sr", 0.6707, 0.9261, 0.6706], ["O", 0.501, 0.0158, 0.9665], ["O", 0.5482, 0.2467, 0.8427], ["O", 0.8635, 0.9518, 0.8471], ["O", 0.4264, 0.9262, 0.916], ["O", 0.823, 0.6732, 0.9631], ["O", 0.4986, 0.5003, 0.9633], ["O", 0.1587, 0.8355, 0.9649], ["O", 0.4809, 0.3829, 0.792], ["Sr", 0.6591, 0.9303, 0.8097], ["Sr", 0.3554, 0.5185, 0.6806], ["O", 0.7901, 0.1257, 0.9625], ["O", 0.038, 0.0566, 0.7864], ["O", 0.7628, 0.4278, 0.794], ["O", 0.5871, 0.7463, 0.8555], ["O", 0.6108, 0.2964, 0.7383], ["Hf", 0.9588, 0.3113, 0.678], ["O", 0.3387, 0.7378, 0.7748], ["O", 0.3504, 0.685, 0.6455], ["O", 0.4216, 0.235, 0.9009]]}, "structure_after_r2scan": {"lattice_angstrom": [[9.228, 5.328, 0.0], [-9.228, 5.328, 0.0], [0.0, 0.0, 44.998]], "sites_fractional": [["Si", 0.0033, 0.4943, 0.6077], ["Si", 0.1555, 0.818, 0.6119], ["Si", 0.0067, 0.9991, 0.6109], ["Si", 0.1654, 0.329, 0.6106], ["Si", 0.3353, 0.6641, 0.6108], ["Si", 0.3347, 0.1647, 0.6098], ["Si", 0.4996, 0.4978, 0.6105], ["Si", 0.6666, 0.8302, 0.5992], ["Si", 0.4995, 0.0009, 0.611], ["Si", 0.6758, 0.3441, 0.6094], ["Si", 0.8328, 0.6703, 0.6083], ["Si", 0.8324, 0.1664, 0.6087], ["C", 0.1691, 0.6629, 0.5954], ["C", 0.3284, 0.9926, 0.5974], ["C", 0.1684, 0.1657, 0.5956], ["C", 0.3322, 0.497, 0.5961], ["C", 0.5006, 0.834, 0.5953], ["C", 0.5021, 0.3322, 0.5958], ["C", 0.6651, 0.6632, 0.5938], ["C", 0.8365, 0.9988, 0.596], ["C", 0.6663, 0.1685, 0.5959], ["C", 0.8403, 0.5059, 0.5943], ["C", 0.0004, 0.8334, 0.5953], ["C", 0.0003, 0.3283, 0.5945], ["Si", 0.167, 0.6658, 0.5536], ["Si", 0.3319, 0.9984, 0.5544], ["Si", 0.1674, 0.1666, 0.5537], ["Si", 0.332, 0.4985, 0.554], ["Si", 0.4989, 0.8333, 0.5525], ["Si", 0.4997, 0.3326, 0.5538], ["Si", 0.6661, 0.665, 0.5518], ["Si", 0.835, 0.0005, 0.5524], ["Si", 0.666, 0.1677, 0.5538], ["Si", 0.8352, 0.5014, 0.5529], ["Si", 0.0012, 0.8337, 0.5535], ["Si", 0.0004, 0.333, 0.553], ["C", 0.1667, 0.5, 0.5392], ["C", 0.3333, 0.8333, 0.5392], ["C", 0.1667, 1.0, 0.5392], ["C", 0.3333, 0.3333, 0.5392], ["C", 0.5, 0.6667, 0.5392], ["C", 0.5, 0.1667, 0.5392], ["C", 0.6667, 0.5, 0.5392], ["C", 0.8333, 0.8333, 0.5392], ["C", 0.6667, 1.0, 0.5392], ["C", 0.8333, 0.3333, 0.5392], ["C", 0.0, 0.6667, 0.5392], ["C", 0.0, 0.1667, 0.5392], ["Si", 0.1667, 0.5, 0.4971], ["Si", 0.3333, 0.8333, 0.4971], ["Si", 0.1667, 1.0, 0.4971], ["Si", 0.3333, 0.3333, 0.4971], ["Si", 0.5, 0.6667, 0.4971], ["Si", 0.5, 0.1667, 0.4971], ["Si", 0.6667, 0.5, 0.4971], ["Si", 0.8333, 0.8333, 0.4971], ["Si", 0.6667, 1.0, 0.4971], ["Si", 0.8333, 0.3333, 0.4971], ["Si", 0.0, 0.6667, 0.4971], ["Si", 0.0, 0.1667, 0.4971], ["C", 0.1667, 0.6667, 0.4831], ["C", 0.3333, 0.0, 0.4831], ["C", 0.1667, 0.1667, 0.4831], ["C", 0.3333, 0.5, 0.4831], ["C", 0.5, 0.8333, 0.4831], ["C", 0.5, 0.3333, 0.4831], ["C", 0.6667, 0.6667, 0.4831], ["C", 0.8333, 0.0, 0.4831], ["C", 0.6667, 0.1667, 0.4831], ["C", 0.8333, 0.5, 0.4831], ["C", 0.0, 0.8333, 0.4831], ["C", 0.0, 0.3333, 0.4831], ["Si", 0.1667, 0.6667, 0.4411], ["Si", 0.3333, 0.0, 0.4411], ["Si", 0.1667, 0.1667, 0.4411], ["Si", 0.3333, 0.5, 0.4411], ["Si", 0.5, 0.8333, 0.4411], ["Si", 0.5, 0.3333, 0.4411], ["Si", 0.6667, 0.6667, 0.4411], ["Si", 0.8333, 0.0, 0.4411], ["Si", 0.6667, 0.1667, 0.4411], ["Si", 0.8333, 0.5, 0.4411], ["Si", 0.0, 0.8333, 0.4411], ["Si", 0.0, 0.3333, 0.4411], ["C", 1.0, 0.5, 0.4273], ["C", 0.1667, 0.8333, 0.4273], ["C", 0.0, 0.0, 0.4273], ["C", 0.1667, 0.3333, 0.4273], ["C", 0.3333, 0.6667, 0.4273], ["C", 0.3333, 0.1667, 0.4273], ["C", 0.5, 0.5, 0.4273], ["C", 0.6667, 0.8333, 0.4273], ["C", 0.5, 1.0, 0.4273], ["C", 0.6667, 0.3333, 0.4273], ["C", 0.8333, 0.6667, 0.4273], ["C", 0.8333, 0.1667, 0.4273], ["Si", 1.0, 0.5, 0.3852], ["Si", 0.1667, 0.8333, 0.3852], ["Si", 0.0, 0.0, 0.3852], ["Si", 0.1667, 0.3333, 0.3852], ["Si", 0.3333, 0.6667, 0.3852], ["Si", 0.3333, 0.1667, 0.3852], ["Si", 0.5, 0.5, 0.3852], ["Si", 0.6667, 0.8333, 0.3852], ["Si", 0.5, 1.0, 0.3852], ["Si", 0.6667, 0.3333, 0.3852], ["Si", 0.8333, 0.6667, 0.3852], ["Si", 0.8333, 0.1667, 0.3852], ["C", 0.1667, 0.6667, 0.3712], ["C", 0.3333, 0.0, 0.3712], ["C", 0.1667, 0.1667, 0.3712], ["C", 0.3333, 0.5, 0.3712], ["C", 0.5, 0.8333, 0.3712], ["C", 0.5, 0.3333, 0.3712], ["C", 0.6667, 0.6667, 0.3712], ["C", 0.8333, 0.0, 0.3712], ["C", 0.6667, 0.1667, 0.3712], ["C", 0.8333, 0.5, 0.3712], ["C", 0.0, 0.8333, 0.3712], ["C", 0.0, 0.3333, 0.3712], ["H", 0.1667, 0.6667, 0.3474], ["H", 0.3333, 0.0, 0.3474], ["H", 0.1667, 0.1667, 0.3474], ["H", 0.3333, 0.5, 0.3474], ["H", 0.5, 0.8333, 0.3474], ["H", 0.5, 0.3333, 0.3474], ["H", 0.6667, 0.6667, 0.3474], ["H", 0.8333, 0.0, 0.3474], ["H", 0.6667, 0.1667, 0.3474], ["H", 0.8333, 0.5, 0.3474], ["H", 0.0, 0.8333, 0.3474], ["H", 0.0, 0.3333, 0.3474], ["Si", 0.0048, 0.5073, 0.9981], ["Si", 0.1653, 0.8336, 0.0014], ["Si", 0.0025, 0.0035, 0.9989], ["Si", 0.1609, 0.3349, 0.997], ["Si", 0.3359, 0.6714, 0.0005], ["Si", 0.3305, 0.1683, 0.9996], ["Si", 0.4947, 0.4966, 0.0005], ["Si", 0.6681, 0.8315, 0.0022], ["Si", 0.4983, 0.0042, 0.0022], ["Si", 0.664, 0.3339, 0.9999], ["Si", 0.8295, 0.6652, 0.001], ["Si", 0.8231, 0.1589, 0.9977], ["C", 0.1682, 0.6691, 0.0146], ["C", 0.3303, 0.0013, 0.0143], ["C", 0.1654, 0.1697, 0.013], ["C", 0.3298, 0.5004, 0.0131], ["C", 0.5029, 0.8375, 0.0144], ["C", 0.4978, 0.3328, 0.0142], ["C", 0.6635, 0.6635, 0.0147], ["C", 0.8348, 0.0002, 0.0134], ["C", 0.6655, 0.1687, 0.0144], ["C", 0.8337, 0.5009, 0.0128], ["C", 0.9975, 0.8338, 0.0137], ["C", 0.9932, 0.3322, 0.0114], ["Si", 0.1667, 0.6665, 0.0561], ["Si", 0.3327, 0.0003, 0.0562], ["Si", 0.1663, 0.1675, 0.0553], ["Si", 0.332, 0.4994, 0.0554], ["Si", 0.5005, 0.8341, 0.0563], ["Si", 0.4993, 0.3329, 0.0559], ["Si", 0.666, 0.6657, 0.0564], ["Si", 0.8344, 0.0008, 0.0557], ["Si", 0.6672, 0.1675, 0.056], ["Si", 0.8336, 0.4997, 0.0555], ["Si", 0.9994, 0.8335, 0.0559], ["Si", 0.9982, 0.3328, 0.0546], ["C", 0.1667, 0.5, 0.0698], ["C", 0.3333, 0.8333, 0.0698], ["C", 0.1667, 1.0, 0.0698], ["C", 0.3333, 0.3333, 0.0698], ["C", 0.5, 0.6667, 0.0698], ["C", 0.5, 0.1667, 0.0698], ["C", 0.6667, 0.5, 0.0698], ["C", 0.8333, 0.8333, 0.0698], ["C", 0.6667, 1.0, 0.0698], ["C", 0.8333, 0.3333, 0.0698], ["C", 0.0, 0.6667, 0.0698], ["C", 0.0, 0.1667, 0.0698], ["Si", 0.1667, 0.5, 0.1119], ["Si", 0.3333, 0.8333, 0.1119], ["Si", 0.1667, 1.0, 0.1119], ["Si", 0.3333, 0.3333, 0.1119], ["Si", 0.5, 0.6667, 0.1119], ["Si", 0.5, 0.1667, 0.1119], ["Si", 0.6667, 0.5, 0.1119], ["Si", 0.8333, 0.8333, 0.1119], ["Si", 0.6667, 1.0, 0.1119], ["Si", 0.8333, 0.3333, 0.1119], ["Si", 0.0, 0.6667, 0.1119], ["Si", 0.0, 0.1667, 0.1119], ["C", 0.1667, 0.6667, 0.1259], ["C", 0.3333, 0.0, 0.1259], ["C", 0.1667, 0.1667, 0.1259], ["C", 0.3333, 0.5, 0.1259], ["C", 0.5, 0.8333, 0.1259], ["C", 0.5, 0.3333, 0.1259], ["C", 0.6667, 0.6667, 0.1259], ["C", 0.8333, 0.0, 0.1259], ["C", 0.6667, 0.1667, 0.1259], ["C", 0.8333, 0.5, 0.1259], ["C", 0.0, 0.8333, 0.1259], ["C", 0.0, 0.3333, 0.1259], ["Si", 0.1667, 0.6667, 0.1679], ["Si", 0.3333, 0.0, 0.1679], ["Si", 0.1667, 0.1667, 0.1679], ["Si", 0.3333, 0.5, 0.1679], ["Si", 0.5, 0.8333, 0.1679], ["Si", 0.5, 0.3333, 0.1679], ["Si", 0.6667, 0.6667, 0.1679], ["Si", 0.8333, 0.0, 0.1679], ["Si", 0.6667, 0.1667, 0.1679], ["Si", 0.8333, 0.5, 0.1679], ["Si", 0.0, 0.8333, 0.1679], ["Si", 0.0, 0.3333, 0.1679], ["C", 1.0, 0.5, 0.1817], ["C", 0.1667, 0.8333, 0.1817], ["C", 0.0, 0.0, 0.1817], ["C", 0.1667, 0.3333, 0.1817], ["C", 0.3333, 0.6667, 0.1817], ["C", 0.3333, 0.1667, 0.1817], ["C", 0.5, 0.5, 0.1817], ["C", 0.6667, 0.8333, 0.1817], ["C", 0.5, 1.0, 0.1817], ["C", 0.6667, 0.3333, 0.1817], ["C", 0.8333, 0.6667, 0.1817], ["C", 0.8333, 0.1667, 0.1817], ["Si", 1.0, 0.5, 0.2238], ["Si", 0.1667, 0.8333, 0.2238], ["Si", 0.0, 0.0, 0.2238], ["Si", 0.1667, 0.3333, 0.2238], ["Si", 0.3333, 0.6667, 0.2238], ["Si", 0.3333, 0.1667, 0.2238], ["Si", 0.5, 0.5, 0.2238], ["Si", 0.6667, 0.8333, 0.2238], ["Si", 0.5, 1.0, 0.2238], ["Si", 0.6667, 0.3333, 0.2238], ["Si", 0.8333, 0.6667, 0.2238], ["Si", 0.8333, 0.1667, 0.2238], ["C", 0.1667, 0.6667, 0.2378], ["C", 0.3333, 0.0, 0.2378], ["C", 0.1667, 0.1667, 0.2378], ["C", 0.3333, 0.5, 0.2378], ["C", 0.5, 0.8333, 0.2378], ["C", 0.5, 0.3333, 0.2378], ["C", 0.6667, 0.6667, 0.2378], ["C", 0.8333, 0.0, 0.2378], ["C", 0.6667, 0.1667, 0.2378], ["C", 0.8333, 0.5, 0.2378], ["C", 0.0, 0.8333, 0.2378], ["C", 0.0, 0.3333, 0.2378], ["H", 0.1667, 0.6667, 0.2616], ["H", 0.3333, 0.0, 0.2616], ["H", 0.1667, 0.1667, 0.2616], ["H", 0.3333, 0.5, 0.2616], ["H", 0.5, 0.8333, 0.2616], ["H", 0.5, 0.3333, 0.2616], ["H", 0.6667, 0.6667, 0.2616], ["H", 0.8333, 0.0, 0.2616], ["H", 0.6667, 0.1667, 0.2616], ["H", 0.8333, 0.5, 0.2616], ["H", 0.0, 0.8333, 0.2616], ["H", 0.0, 0.3333, 0.2616], ["O", 0.8333, 0.3837, 0.6947], ["O", 0.3481, 0.697, 0.9646], ["O", 0.1201, 0.3318, 0.797], ["Hf", 0.1776, 0.1255, 0.6774], ["O", 0.3032, 0.1874, 0.7589], ["O", 0.8344, 0.1582, 0.6446], ["O", 0.501, 0.0677, 0.7775], ["O", 0.0125, 0.9982, 0.9618], ["O", 0.7069, 0.5447, 0.7481], ["O", 0.8254, 0.7957, 0.9115], ["Sr", 0.2027, 0.2492, 0.9199], ["Hf", 0.8999, 0.5696, 0.6665], ["O", 0.4858, 0.7383, 0.7075], ["O", 0.7928, 0.2025, 0.8236], ["Sr", 0.9496, 0.843, 0.7418], ["O", 0.9017, 0.7427, 0.794], ["Hf", 0.1712, 0.7152, 0.791], ["Hf", 0.4908, 0.7104, 0.7506], ["O", 0.3324, 0.1636, 0.6463], ["O", 0.187, 0.8715, 0.818], ["O", 0.3893, 0.287, 0.7029], ["O", 0.3936, 0.4924, 0.7431], ["Hf", 0.4731, 0.8081, 0.8781], ["O", 0.2806, 0.7522, 0.8615], ["Sr", 0.5524, 0.2068, 0.678], ["Hf", 0.2206, 0.2167, 0.7988], ["O", 0.9343, 0.6451, 0.709], ["O", 0.1329, 0.5587, 0.904], ["O", 0.6584, 0.2277, 0.9073], ["Hf", 0.2097, 0.7048, 0.9355], ["O", 0.0293, 0.5396, 0.9621], ["O", 0.5194, 0.7218, 0.917], ["Hf", 0.9502, 0.3724, 0.8], ["O", 0.7002, 0.9826, 0.9005], ["O", 0.3356, 0.168, 0.9631], ["Sr", 0.3351, 0.0144, 0.8639], ["O", 0.1935, 0.1165, 0.8363], ["O", 0.6677, 0.819, 0.9653], ["Hf", 0.6024, 0.2348, 0.8046], ["O", 0.5686, 0.9852, 0.8535], ["Hf", 0.6045, 0.9337, 0.9391], ["O", 0.661, 0.9213, 0.7554], ["Sr", 0.1263, 0.3553, 0.7414], ["O", 0.6296, 0.5351, 0.8989], ["Sr", 0.9125, 0.3386, 0.9258], ["O", 0.858, 0.4684, 0.8793], ["Hf", 0.0571, 0.636, 0.8693], ["O", 0.8537, 0.2669, 0.7581], ["O", 0.822, 0.6752, 0.6444], ["Sr", 0.2678, 0.7678, 0.6863], ["O", 0.9763, 0.2145, 0.8863], ["O", 0.0539, 0.5559, 0.8253], ["Hf", 0.6312, 0.6422, 0.9358], ["O", 0.6542, 0.3274, 0.9634], ["O", 0.0309, 0.5366, 0.7653], ["Hf", 0.0207, 0.9096, 0.8225], ["O", 0.1734, 0.8375, 0.7566], ["O", 0.1131, 0.7703, 0.647], ["O", 0.5038, 0.9959, 0.647], ["O", 0.4631, 0.9967, 0.717], ["Hf", 0.6999, 0.5707, 0.7965], ["Hf", 0.7485, 0.7164, 0.8683], ["Hf", 0.4872, 0.3695, 0.742], ["O", 0.6877, 0.5429, 0.8416], ["O", 0.0985, 0.7858, 0.9085], ["O", 0.601, 0.6766, 0.7849], ["O", 0.7087, 0.3812, 0.6446], ["O", 0.1196, 0.4785, 0.6987], ["Hf", 0.3251, 0.021, 0.7421], ["O", 0.773, 0.1165, 0.7016], ["Hf", 0.8086, 0.0904, 0.8638], ["Hf", 0.6397, 0.3673, 0.879], ["O", 0.1521, 0.3163, 0.6473], ["O", 0.1851, 0.9897, 0.7074], ["Hf", 0.4992, 0.1769, 0.9378], ["O", 0.9609, 0.7647, 0.8579], ["O", 0.019, 0.0054, 0.6473], ["O", 0.1497, 0.3345, 0.9615], ["O", 0.516, 0.5133, 0.6453], ["Hf", 0.8418, 0.4606, 0.7368], ["Hf", 0.67, 0.0973, 0.7383], ["O", 0.9984, 0.4747, 0.6444], ["O", 0.0608, 0.1931, 0.6998], ["Hf", 0.9841, 0.8263, 0.9392], ["Sr", 0.6512, 0.9085, 0.6697], ["O", 0.4978, 0.0149, 0.9653], ["O", 0.5392, 0.2332, 0.8451], ["O", 0.8485, 0.9371, 0.8451], ["O", 0.4092, 0.8928, 0.9158], ["O", 0.8222, 0.67, 0.9634], ["O", 0.4993, 0.4966, 0.9641], ["O", 0.156, 0.8305, 0.9645], ["O", 0.5045, 0.3545, 0.7918], ["Sr", 0.6148, 0.8875, 0.809], ["Sr", 0.3593, 0.5021, 0.6808], ["O", 0.7854, 0.121, 0.9619], ["O", 0.0491, 0.0389, 0.7857], ["O", 0.7786, 0.4192, 0.7926], ["O", 0.5735, 0.7244, 0.855], ["O", 0.622, 0.2784, 0.7352], ["Hf", 0.9662, 0.2973, 0.6775], ["O", 0.3565, 0.7292, 0.7792], ["O", 0.3528, 0.6798, 0.6463], ["O", 0.4182, 0.2303, 0.9026]]}, "definitions": "The barrier for holes is the channel's valence edge less the insulator's, and that for electrons is the insulator's conduction edge less the channel's. By our own rule, the glass's valence edge passes over one filled level for every 20 anions, which in oxides usually puts it 0.2 to 0.7 eV under the highest, and with nitrogen can put it further. Its conduction edge passes over up to as many empty levels that are spread over fewer than ten atoms.", "run_times": ["r²SCAN and HSE06 on the channel's crystal (8 atoms): 8 s on 16 vCPUs (Intel Xeon).", "melt, quench and vibrations of the glass with PET-MAD, 6 runs (100 atoms): 2,120 to 2,501 s each on 4 vCPUs (AMD EPYC).", "r²SCAN relaxation of the glass in the DFT code, 6 runs (100 atoms): 233 to 700 s each on 16 vCPUs (AMD EPYC, Intel Xeon).", "levels of the glass in the DFT code, once with HSE06 and twice with dielectric-dependent PBE0, 6 runs (100 atoms): 541 to 2,048 s each on 16 vCPUs (AMD EPYC, Intel Xeon).", "melt and quench of the insulator on the channel with PET-MAD, 10 runs (272 atoms): 877 to 4,091 s each on 16 vCPUs (AMD EPYC).", "r²SCAN relaxation of the stack in the DFT code, 10 runs (368 atoms): 272 to 892 s each on 16 vCPUs (AMD EPYC, Intel Xeon)."]}